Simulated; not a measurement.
{"formula": "Li2HgGa2Cl6", "space_group": "P-1", "property": "spin–orbit splittings at the band edges", "method": {"name": "r²SCAN with spin–orbit coupling", "program": "dft", "known_error": "In our tests on 11 semiconductors with no atom heavier than tellurium, r²SCAN's split-off energies were typically 5% under the measured ones (in Carrier and Wei, arXiv:cond-mat/0403409), while its gaps are usually too narrow, and its spin splittings have had only one test against measurement (Sakano et al., arXiv:1205.3005)."}, "notes": ["The bands, and so the gap, were made self-consistent with spin–orbit coupling, with no atom moved.", "The crystal has an inversion, which with time reversal keeps every level twofold, so no band's spins are split.", "Coordinates of k are in the reciprocal axes of the conventional cell.", "The remaining notes are on the crystal's structure and ground state.", "The gap of a halide in r²SCAN+rVV10 is typically 25 to 35% too narrow, by our tests."], "values": {"r²SCAN_gap_without_the_coupling_eV": 3.41, "r²SCAN_gap_with_the_coupling_eV": 3.4, "valence_top_at": "zone-boundary point k = (0.5, 0.5, 0)", "conduction_bottom_at": "zone-boundary point k = (0, 0.5, 0.5)", "valence_spin_splitting_meV": 0, "valence_spin_splitting_coefficient_α_eV_Å": 0, "conduction_spin_splitting_meV": 0, "conduction_spin_splitting_coefficient_α_eV_Å": 0}, "structure": {"cell": {"a": 6.266, "b": 6.406, "c": 8.587, "alpha": 68.73, "beta": 73.68, "gamma": 73.73}, "sites": [["Li", "2i", 0.172, 0.2925, 0.1428], ["Hg", "1a", 0, 0, 0], ["Ga", "2i", 0.4693, 0.5866, 0.3557], ["Cl", "2i", 0.1673, 0.5248, 0.3055], ["Cl", "2i", 0.2545, 0.5386, 0.8488], ["Cl", "2i", 0.4425, 0.9657, 0.2606]], "relaxed_in": "r²SCAN+rVV10", "starting_structure": "a calculated one from the Alexandria database"}, "ground_state": {"method": "r²SCAN+rVV10", "program": "dft", "energy_above_hull_meV_per_atom": 109, "magnetic_order": "none"}, "notes_on_the_results": {"notes": ["Without the coupling, neither edge is a threefold level that lies clear of the other bands, so no split-off energy is given."]}, "run_times": {"this_property": ["r²SCAN single point (11 atoms, 40 k-points): 4 s on 4 vCPUs (AMD EPYC).", "r²SCAN single point (11 atoms, 144 k-points): 13 s on 16 vCPUs (Intel Xeon).", "r²SCAN single point with band energies, 2 runs (11 atoms, 40 k-points): 8 s (bands at 45 k-points) and 9 s (bands at 145 k-points) on 16 vCPUs (Intel Xeon).", "r²SCAN+SOC single point with band energies (11 atoms, 40 k-points, with a search for the band edges over many further k-points): 45 s on 16 vCPUs (Intel Xeon).", "Together these used 20 vCPU-minutes."]}}